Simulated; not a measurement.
{"material": "Im-3m Cr(111) on P6₃/mmc La(0001)", "family": "joints between two conductors", "design": {"substrate": "La", "film": "Cr", "fit": 1}, "method": "One abrupt interface between two stoichiometric slabs in vacuum, at 0 K, with the film strained to the substrate. Indices are on the axes of each space group's standard setting. Each crystal was relaxed beforehand in r²SCAN+rVV10 in VASP. The learned potential PET-MAD ranked its faces and endings, and with D3 chose the arrangement, and but for magnetic metals and some other magnets set the film's thinning and inner displacements and each slab's far face, which DFT holds as they are. r²SCAN+rVV10 in our DFT code (PAW, 480 eV, dipole correction) relaxed up to 6 Å on each side of the interface, and the same atoms of each slab alone, for up to three pairs of endings. The values are those of the pair with the highest work of separation less the cost of its two cuts, which is the potential's less what the bare slabs gain in DFT.", "check_against_measurements": {"summary": "The works were compared with published values for 30 pairs. The 6 pairs of solid elements, whose values rest on estimated surface energies, were 0.27 J/m² off (root mean square), but the 24 of a metal on a carbide, nitride or boride, mostly measured as liquid drops and then raised by 28% (the median by which the solid metals' calculated surface energies exceed their liquids' measured surface tensions), were 1.3 J/m² too high on average, and their differences hardly beat predicting none (1.15 against 1.26 J/m²). The work functions of 41 faces, nearly all of elements, were 0.31 eV off, and 0.11 eV too low on average. Works between other compounds, and the distance, are unchecked. About a fifth of the library was added after this comparison: most of its magnets, ordered alloys and semimetals, every crystal of over 24 atoms, and those with Pr, Nd or a noble gas.", "properties": {"work of separation": {"bar": "missed, with an error in a change of 1.18 J/m², against a bar of 0.45 and 1.44 for predicting no change", "least_change_taken_as_resolved": "1.45 J/m²"}, "contact potential": {"bar": "missed, with an error in a change of 0.41 eV, against a bar of 0.30 and 0.82 for predicting no change", "least_change_taken_as_resolved": "0.45 eV"}}}, "warnings": ["r²SCAN makes chromium's moments several times too large, and its real order is a spin-density wave, so these values needn't be real chromium's.", "Chromium's calculated lattice constant is 2.3% over the measured one, so the strains aren't real chromium's.", "Nothing tests how far the two crystals would react in time, or whether this interface could be grown. Other faces, endings or oxygen contents can give very different values."], "caution": "Some of these results are doubtful; see the notes after them.", "substrate": {"formula": "La", "space_group": "P6_3/mmc", "lattice_lengths_A": [3.75, 3.75, 11.956], "face": "(0001)", "cells_in_the_ending": 1, "outer_planes_before_relaxing": "La, La at 3.0 Å", "bare_work_function_eV": 3.35}, "film": {"formula": "Cr", "space_group": "Im-3m", "lattice_lengths_A": [2.951, 2.951, 2.951], "face": "(111)", "cells_in_the_ending": 1, "outer_planes_before_relaxing": "Cr, Cr at 0.9 Å, Cr at 1.7 Å, Cr at 2.6 Å", "space_group_note": "The group is that without the spins. The cell was relaxed in a magnetic order of lower symmetry.", "note": "The lattice lengths are the unstrained crystal's, and the bare levels the strained film's.", "bare_work_function_eV": 3.85}, "fit": "3 cells of Cr(111) on 4 of La(0001), with [11-2] along [11-20], in 48.7 Å² and 58 atoms; the film is strained by +3.8% and +3.8% in the plane and −4.2% along its normal", "values": {"work_of_separation_J_per_m2": 2.98, "shortest_distance_across_A": 2.73, "contact_potential_eV": 0.5}, "standard_errors": {}, "definitions": {"work_of_separation_J_per_m2": "The energy to part the interface into two relaxed slabs, with the film still strained.", "shortest_distance_across_A": "The shortest distance between an atom of the substrate and one of the film.", "contact_potential_eV": "The film's work function less the substrate's, on the bare faces that join."}, "search": ["the learned potential PET-MAD, with D3's dispersion, relaxed 32 placings, and has a work of separation of 3.21 J/m² for this one", "La ends, before relaxing and in one cell of its face, in La, La at 3.0 Å", "Cr ends, before relaxing and in one cell of its face, in Cr, Cr at 0.9 Å, Cr at 1.7 Å, Cr at 2.6 Å", "the potential has no spin, and was given V in place of Cr", "in the search, magnetic Cr kept its bulk's structure throughout"], "other_endings": [], "bonding": "shortest distance across 2.73 Å (Cr–La, the film's atom first); contacts within 1.17 times their covalent radii and 0.7 Å of both atoms' shortest: Cr–La 45.2 per nm² at 2.73–3.42 Å", "magnetism": ["bulk Cr is antiferromagnetic, with 2.7 µB on Cr, which came lowest from 3 collinear starts in VASP's r²SCAN before it was relaxed, by 293 meV for each magnetic atom; longer and non-collinear orders weren't tried, and the real crystal's may differ", "in our DFT code's spheres, which differ from VASP's, its magnetic atoms nearest the interface have 2.6 to 3.0 µB on Cr, against 3.1 to 3.3 µB on Cr at the bare face; inside the slab they have 2.6 µB on Cr", "Cr's cells are counted as magnetic ones, and its slab's moments needn't cancel", "with spins started as in the bulk, the joined cell has 0.3 µB, and its parts −0.9"], "moments_of_the_structures_atoms_bohr_magnetons": [0.16, 0.0, 0.08, 0.09, 0.13, 0.03, 0.08, 0.1, -0.22, -0.05, -0.07, -0.03, -0.21, -0.0, -0.07, 0.07, -3.32, 3.08, -2.7, 2.62, -2.55, 2.57, -2.6, 2.64, -2.67, 2.7, -2.59, 2.83, -2.95, 3.0, -3.32, 3.08, -2.7, 2.62, -2.55, 2.57, -2.59, 2.64, -2.67, 2.66, -2.58, 2.84, -2.63, 2.96, -3.32, 3.08, -2.7, 2.62, -2.55, 2.57, -2.6, 2.63, -2.67, 2.69, -2.6, 2.84, -2.95, 3.0], "structure": {"cell_A": [[7.501, 0.0, 0.0], [-3.75, 6.496, 0.0], [0.0, 0.0, 34.56]], "symbols": "La La La La La La La La La La La La La La La La Cr Cr Cr Cr Cr Cr Cr Cr Cr Cr Cr Cr Cr Cr Cr Cr Cr Cr Cr Cr Cr Cr Cr Cr Cr Cr Cr Cr Cr Cr Cr Cr Cr Cr Cr Cr Cr Cr Cr Cr Cr Cr", "substrate_atoms": 16, "positions_from_the_learned_potential_A": [[0.0, 2.16, 6.7], [-3.74, 6.48, 9.47], [2.26, 1.35, 12.46], [0.85, 0.06, 15.49], [-1.87, 5.41, 6.7], [-1.86, 3.24, 9.47], [-0.07, 4.35, 12.59], [5.5, 2.82, 15.52], [3.75, 2.16, 6.7], [0.01, 6.48, 9.47], [5.95, 0.87, 12.54], [3.99, 0.03, 15.09], [1.88, 5.41, 6.7], [1.89, 3.24, 9.47], [3.88, 4.47, 12.5], [1.87, 3.83, 15.5], [3.99, 4.4, 27.86], [-1.01, 4.4, 27.04], [5.24, 2.23, 26.23], [3.99, 4.4, 25.41], [-1.01, 4.4, 24.59], [5.24, 2.23, 23.78], [3.99, 4.4, 22.96], [-1.01, 4.4, 22.14], [5.24, 2.23, 21.33], [3.99, 4.4, 20.51], [-1.01, 4.4, 19.69], [5.24, 2.23, 18.88], [3.99, 4.4, 18.06], [-1.01, 4.4, 17.25], [3.99, 0.07, 27.86], [6.49, 0.07, 27.04], [1.49, 4.4, 26.23], [3.99, 0.07, 25.41], [6.49, 0.07, 24.59], [1.49, 4.4, 23.78], [3.99, 0.07, 22.96], [6.49, 0.07, 22.14], [1.49, 4.4, 21.33], [3.99, 0.07, 20.51], [6.49, 0.07, 19.69], [1.49, 4.4, 18.88], [3.99, 0.07, 18.06], [6.49, 0.07, 17.25], [0.24, 2.23, 27.86], [2.74, 2.23, 27.04], [1.49, 0.07, 26.23], [0.24, 2.23, 25.41], [2.74, 2.23, 24.59], [1.49, 0.07, 23.78], [0.24, 2.23, 22.96], [2.74, 2.23, 22.14], [1.49, 0.07, 21.33], [0.24, 2.23, 20.51], [2.74, 2.23, 19.69], [1.49, 0.07, 18.88], [0.24, 2.23, 18.06], [2.74, 2.23, 17.25]], "relaxed_positions_A": [[0.0, 2.16, 6.7], [-3.74, 6.48, 9.47], [1.96, 1.22, 12.42], [0.89, 0.01, 15.62], [-1.87, 5.41, 6.7], [-1.86, 3.24, 9.47], [-0.05, 4.29, 12.41], [5.5, 2.69, 15.6], [3.75, 2.16, 6.7], [0.01, 6.48, 9.47], [5.8, 1.01, 12.4], [3.99, 0.04, 15.12], [1.88, 5.41, 6.7], [1.89, 3.24, 9.47], [3.81, 4.35, 12.43], [1.77, 3.89, 15.61], [3.99, 4.38, 28.12], [-1.01, 4.38, 27.3], [5.24, 2.22, 26.49], [3.99, 4.38, 25.67], [-1.01, 4.38, 24.85], [5.24, 2.22, 24.04], [3.99, 4.38, 23.22], [-1.01, 4.39, 22.36], [5.24, 2.22, 21.52], [3.99, 4.38, 20.68], [-1.01, 4.39, 19.86], [5.26, 2.25, 18.99], [3.99, 4.38, 18.12], [-0.94, 4.49, 17.42], [3.99, 0.05, 28.12], [6.49, 0.05, 27.3], [1.49, 4.38, 26.49], [3.99, 0.05, 25.67], [6.49, 0.05, 24.85], [1.49, 4.38, 24.04], [3.99, 0.05, 23.22], [6.49, 0.05, 22.36], [1.49, 4.38, 21.52], [3.99, 0.05, 20.68], [6.48, 0.06, 19.86], [1.5, 4.36, 18.98], [3.99, 0.06, 18.16], [6.35, 0.04, 17.44], [0.24, 2.22, 28.12], [2.74, 2.22, 27.3], [1.49, 0.05, 26.49], [0.24, 2.22, 25.67], [2.74, 2.22, 24.85], [1.49, 0.05, 24.04], [0.24, 2.22, 23.22], [2.74, 2.22, 22.36], [1.49, 0.05, 21.52], [0.24, 2.22, 20.68], [2.74, 2.21, 19.86], [1.46, 0.06, 18.99], [0.24, 2.22, 18.12], [2.8, 2.1, 17.42]], "largest_force_eV_per_A": 0.08}, "notes_on_the_results": {"warnings": ["Relaxation hadn't settled in the joined cell (0.08 eV/Å)."]}, "run_times": ["structure search with the learned potential PET-MAD and D3 (58 atoms): 75 s on 16 vCPUs (AMD EPYC).", "r²SCAN+rVV10 relaxation of a slab in our DFT code, 2 runs (42 to 58 atoms): 211 to 3,678 s each on 16 vCPUs (AMD EPYC, Intel Xeon).", "r²SCAN+rVV10 relaxation of a slab in our DFT code (58 atoms): 5,198 s on 16 vCPUs (AMD EPYC).", "r²SCAN+rVV10 relaxation of a slab in our DFT code, 2 runs (16 to 58 atoms): 241 to 8,910 s each on 16 vCPUs (AMD EPYC, Intel Xeon).", "r²SCAN+rVV10 single point of a slab in our DFT code (58 atoms): 1,312 s on 60 vCPUs (Intel Xeon).", "r²SCAN+rVV10 single point of a slab in our DFT code (16 atoms): 52 s on 16 vCPUs (AMD EPYC).", "r²SCAN+rVV10 single point of a slab in our DFT code (42 atoms): 142 s on 16 vCPUs (AMD EPYC)."]}